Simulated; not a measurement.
{"material": "amorphous Zr₀.₇Ta₀.₃O₂.₁₅ on Si₃Ge", "family": "amorphous insulators on silicon, germanium and other cubic channels", "design": {"channel": "Si3Ge", "host": "Zr", "guest": "Ta", "share": 0.3, "nitrogen": 0}, "what": "one periodic stack of amorphous Zr₀.₇Ta₀.₃O₂.₁₅ and Si₃Ge(001), with two interfaces", "formula": "Ta10Zr24Ge24O89Si64", "method": "A stack is periodic, with two abrupt interfaces on Si₃Ge(001), and has no native oxide, interlayer, hydrogen or fixed charge. The insulator has just enough extra anions to take the electrons of the faces' cut bonds. The channel is an unstrained, ordered cell of eight atoms, and not a random alloy. The insulator was melted and quenched between the faces by the learned potential PET-MAD, with every mass set to 25 u, under restraints that keep the channel whole, its back bonds free of anions, the anions apart and the film unpolarised. Then r²SCAN relaxed it for up to about eight steps at one k-point, with the channel's inner planes held, and lined up the two sides by the potentials at their atoms. The insulator's edges are medians over 6 cells of the glass alone, which PET-MAD quenched and r²SCAN relaxed. They are from PBE0 with 1/ε∞ of exact exchange, in one snapshot of PET-MAD's zero-point and 300 K vibrations. The channel's edges are HSE06's at r²SCAN's lattice, with the valence edge raised as spin–orbit coupling raises r²SCAN's. The code is our DFT code, but for the channel's lattice and spin–orbit shift and the glass's ε∞, which are VASP's.", "check_against_measurements": {"summary": "This method failed its check, against internal photoemission from one group on 12 channels and photoemission from seven groups on silicon. Between channels, a change in the insulator's conduction edge over the channel's valence edge was 0.68 eV off (root mean square), where 0.5 was allowed and predicting no change gives 0.70. A change of insulator was 0.69 eV off for electrons, against 0.64, and 0.87 for holes, against 0.92. Without silica, both were about twice as far off as predicting no change. Against internal photoemission, the conduction edges of insulators other than silica lay 0.5 eV too low on silicon, on average, and 0.5 eV too high on germanium. Barriers for holes were 0.7 eV too high on average, and Al₂O₃'s and HfO₂'s on silicon 0.9 to 2.3 eV too high. Nine of the alloy channels weren't compared, SiGe among them. The channel's gap, which the barrier for electrons subtracts, is unchecked, as are the density, the permittivity and the bonds.", "properties": {}}, "caveats": ["The potential feels no long-range field, and it sets where the ions near the interface end up, and so the interface's dipole. Melting eight pairs again in r²SCAN moved their mean barriers by up to 0.7 eV, and the standard errors leave that out.", "A stack has a gap if r²SCAN gives it over 0.3 eV at its one k-point. The others are averaged in, and the mean is unsound if they are the majority.", "By our own rule, a cell is partly crystallised if its cations' strongest Bragg peak is over half a perfect crystal's. Glassy ones have 0.15 to 0.4 of it, and some lie between.", "The hybrid's gaps of these glasses can miss those of real films by about 2 eV either way. Silica's is 9.9 eV against a measured 8.9 (Afanas'ev and Stesmans, 2000)."], "against_photoemission": "This very pair wasn't compared. In the check's ZrO₂ on Si, the insulator's conduction edge over the channel's valence edge is 0.57 eV below the median of 3 series of measurements (whose values span 1.0 eV), and the barrier for holes is 0.30 eV above the median of 3 series of measurements (whose values span 0.6 eV). This design may miss by another amount.", "this_stack": {"electron_barrier_ev": null, "hole_barrier_ev": null, "r2scan_gap_at_one_k_point_ev": 1.127}, "mean_of_all_stacks": {"electron_barrier_ev": null, "hole_barrier_ev": null, "percent_with_a_gap": 90.0}, "partly_crystallised": false, "strongest_bragg_peak_of_the_cations": 0.243, "mean_atom_of_the_channel_faces": {"bonds_to_insulator_anions": 2.0, "bonds_to_insulator_cations": 0.0, "bonds_along_the_face": 0.0, "share_with_under_four_bonds": 0.0}, "largest_force_left_ev_angstrom": 0.094, "quench_ps": 13.8, "structure_from_learned_potential": {"lattice_angstrom": [[10.99, 0.0, 0.0], [0.0, 10.99, 0.0], [0.0, 0.0, 29.944]], "sites_fractional": [["Si", 0.016, 0.0203, 0.4589], ["Si", 0.2226, 0.2204, 0.4555], ["Si", 0.0185, 0.5151, 0.4604], ["Si", 0.227, 0.7155, 0.4562], ["Si", 0.5103, 0.019, 0.46], ["Si", 0.7154, 0.2257, 0.4645], ["Si", 0.501, 0.5309, 0.4619], ["Si", 0.7262, 0.7166, 0.4655], ["Ge", 0.1176, 0.3701, 0.4133], ["Si", 0.3732, 0.1226, 0.4124], ["Ge", 0.118, 0.869, 0.4152], ["Si", 0.3735, 0.6261, 0.4096], ["Ge", 0.6119, 0.3754, 0.4193], ["Si", 0.8701, 0.1303, 0.417], ["Ge", 0.6219, 0.8668, 0.4187], ["Si", 0.8704, 0.6206, 0.4167], ["Si", 0.9925, 0.2476, 0.3674], ["Ge", 0.2478, 0.9943, 0.3674], ["Si", 0.9927, 0.7456, 0.3684], ["Ge", 0.2485, 0.495, 0.3664], ["Si", 0.4969, 0.2505, 0.3681], ["Ge", 0.7486, 0.9973, 0.37], ["Si", 0.4997, 0.7522, 0.367], ["Ge", 0.7468, 0.4946, 0.3695], ["Si", 0.1236, 0.1264, 0.3211], ["Si", 0.3764, 0.3736, 0.3211], ["Si", 0.1236, 0.6264, 0.3211], ["Si", 0.3764, 0.8736, 0.3211], ["Si", 0.6236, 0.1264, 0.3211], ["Si", 0.8764, 0.3736, 0.3211], ["Si", 0.6236, 0.6264, 0.3211], ["Si", 0.8764, 0.8736, 0.3211], ["Si", 0.9986, 0.0014, 0.2763], ["Si", 0.2514, 0.2486, 0.2763], ["Si", 0.9986, 0.5014, 0.2763], ["Si", 0.2514, 0.7486, 0.2763], ["Si", 0.4986, 0.0014, 0.2763], ["Si", 0.7514, 0.2486, 0.2763], ["Si", 0.4986, 0.5014, 0.2763], ["Si", 0.7514, 0.7486, 0.2763], ["Ge", 0.1236, 0.3736, 0.2304], ["Si", 0.3764, 0.1264, 0.2304], ["Ge", 0.1236, 0.8736, 0.2304], ["Si", 0.3764, 0.6264, 0.2304], ["Ge", 0.6236, 0.3736, 0.2304], ["Si", 0.8764, 0.1264, 0.2304], ["Ge", 0.6236, 0.8736, 0.2304], ["Si", 0.8764, 0.6264, 0.2304], ["Si", 0.9986, 0.2486, 0.1835], ["Ge", 0.2514, 0.0014, 0.1835], ["Si", 0.9986, 0.7486, 0.1835], ["Ge", 0.2514, 0.5014, 0.1835], ["Si", 0.4986, 0.2486, 0.1835], ["Ge", 0.7514, 0.0014, 0.1835], ["Si", 0.4986, 0.7486, 0.1835], ["Ge", 0.7514, 0.5014, 0.1835], ["Si", 0.1236, 0.1264, 0.1376], ["Si", 0.3764, 0.3736, 0.1376], ["Si", 0.1236, 0.6264, 0.1376], ["Si", 0.3764, 0.8736, 0.1376], ["Si", 0.6236, 0.1264, 0.1376], ["Si", 0.8764, 0.3736, 0.1376], ["Si", 0.6236, 0.6264, 0.1376], ["Si", 0.8764, 0.8736, 0.1376], ["Si", 0.997, 0.0004, 0.0926], ["Si", 0.2543, 0.2491, 0.0907], ["Si", 0.9991, 0.5001, 0.0925], ["Si", 0.2524, 0.7499, 0.0937], ["Si", 0.4978, 0.0053, 0.0895], ["Si", 0.7548, 0.2487, 0.0922], ["Si", 0.5021, 0.4962, 0.0929], ["Si", 0.7505, 0.7558, 0.093], ["Ge", 0.1225, 0.3717, 0.0458], ["Si", 0.3829, 0.1368, 0.0404], ["Ge", 0.124, 0.8734, 0.0485], ["Si", 0.3785, 0.6248, 0.0501], ["Ge", 0.634, 0.3762, 0.046], ["Si", 0.8809, 0.1284, 0.0455], ["Ge", 0.6295, 0.8805, 0.0439], ["Si", 0.8843, 0.6397, 0.05], ["Si", 0.027, 0.2229, 0.9996], ["Ge", 0.2341, 0.0083, 0.9989], ["Si", 0.0172, 0.7409, 0.0003], ["Ge", 0.2265, 0.5294, 0.0021], ["Si", 0.528, 0.2522, 0.9946], ["Ge", 0.7359, 0.0353, 0.9931], ["Si", 0.5247, 0.7229, 0.0068], ["Ge", 0.7538, 0.5278, 0.0025], ["Ta", 0.4699, 0.8382, 0.8078], ["Ta", 0.2507, 0.8987, 0.8848], ["O", 0.0589, 0.7006, 0.7824], ["O", 0.8469, 0.8441, 0.7594], ["O", 0.4361, 0.8479, 0.877], ["O", 0.3353, 0.2288, 0.5915], ["O", 0.3997, 0.443, 0.7482], ["O", 0.0258, 0.9703, 0.6856], ["O", 0.2792, 0.487, 0.9493], ["O", 0.7979, 0.4339, 0.5852], ["Zr", 0.5579, 0.4059, 0.891], ["Zr", 0.535, 0.7079, 0.9065], ["O", 0.6808, 0.084, 0.7134], ["O", 0.7437, 0.3276, 0.9061], ["O", 0.9229, 0.0713, 0.7676], ["O", 0.0017, 0.7536, 0.5868], ["O", 0.6954, 0.6509, 0.6376], ["O", 0.0852, 0.8966, 0.8678], ["O", 0.2647, 0.8707, 0.5903], ["Zr", 0.3893, 0.8455, 0.5455], ["O", 0.6318, 0.3844, 0.646], ["Ta", 0.1937, 0.0056, 0.7185], ["O", 0.7844, 0.0314, 0.9347], ["O", 0.9628, 0.286, 0.9582], ["O", 0.751, 0.905, 0.5916], ["O", 0.5178, 0.8778, 0.6583], ["Zr", 0.9675, 0.9059, 0.8081], ["O", 0.7127, 0.7836, 0.9054], ["O", 0.2219, 0.1826, 0.7204], ["Zr", 0.7538, 0.168, 0.8735], ["Zr", 0.7585, 0.635, 0.8504], ["O", 0.7933, 0.7616, 0.5103], ["O", 0.1246, 0.6156, 0.4722], ["O", 0.2325, 0.8476, 0.6896], ["O", 0.7562, 0.8462, 0.6807], ["O", 0.8641, 0.0111, 0.8522], ["Ta", 0.0204, 0.1281, 0.6316], ["O", 0.9764, 0.454, 0.5076], ["O", 0.0931, 0.4354, 0.897], ["Zr", 0.7242, 0.7173, 0.73], ["O", 0.5026, 0.3374, 0.9523], ["O", 0.8866, 0.6155, 0.7009], ["O", 0.8516, 0.5032, 0.956], ["O", 0.6579, 0.5356, 0.7188], ["O", 0.2496, 0.9258, 0.9472], ["O", 0.4473, 0.1718, 0.6792], ["O", 0.6182, 0.1156, 0.4723], ["Zr", 0.8498, 0.9835, 0.7117], ["O", 0.3233, 0.3922, 0.6629], ["O", 0.7566, 0.2347, 0.8084], ["O", 0.9314, 0.2473, 0.8692], ["Zr", 0.403, 0.1773, 0.8464], ["O", 0.6836, 0.1814, 0.6135], ["O", 0.375, 0.7158, 0.7677], ["O", 0.6042, 0.2954, 0.729], ["O", 0.614, 0.138, 0.9813], ["O", 0.5693, 0.8122, 0.7479], ["Zr", 0.9575, 0.2285, 0.8031], ["Ta", 0.6759, 0.3146, 0.5742], ["O", 0.2294, 0.4929, 0.8146], ["O", 0.2909, 0.8533, 0.8201], ["Ta", 0.7062, 0.233, 0.6764], ["O", 0.6564, 0.5603, 0.9011], ["O", 0.6287, 0.4511, 0.8256], ["O", 0.1984, 0.0628, 0.6471], ["Zr", 0.5014, 0.1117, 0.7415], ["O", 0.533, 0.7718, 0.575], ["O", 0.1186, 0.2749, 0.6465], ["Zr", 0.994, 0.4001, 0.5704], ["O", 0.1792, 0.4423, 0.5797], ["O", 0.4493, 0.9792, 0.5072], ["O", 0.8701, 0.1364, 0.6656], ["O", 0.8208, 0.3492, 0.694], ["O", 0.3587, 0.3419, 0.8707], ["O", 0.1164, 0.6409, 0.9842], ["Zr", 0.796, 0.5039, 0.6538], ["Zr", 0.9753, 0.5575, 0.7538], ["O", 0.2983, 0.7548, 0.5012], ["Zr", 0.4086, 0.7911, 0.7029], ["Ta", 0.6406, 0.8086, 0.6227], ["Zr", 0.337, 0.3788, 0.5482], ["O", 0.0118, 0.9853, 0.5971], ["O", 0.9132, 0.3924, 0.7756], ["Zr", 0.8965, 0.8628, 0.5534], ["O", 0.6281, 0.629, 0.9865], ["O", 0.9772, 0.4829, 0.6314], ["Ta", 0.2967, 0.2146, 0.6505], ["O", 0.37, 0.98, 0.7332], ["O", 0.2725, 0.2792, 0.5015], ["O", 0.1344, 0.2586, 0.8024], ["O", 0.1238, 0.1178, 0.4714], ["O", 0.4339, 0.5557, 0.8884], ["O", 0.4571, 0.7713, 0.9626], ["O", 0.2258, 0.6679, 0.8745], ["Zr", 0.2253, 0.6761, 0.8066], ["O", 0.4134, 0.4954, 0.5033], ["O", 0.8872, 0.7714, 0.8481], ["Zr", 0.156, 0.4881, 0.653], ["Zr", 0.4915, 0.4637, 0.6943], ["O", 0.4428, 0.6301, 0.6773], ["Zr", 0.8643, 0.8768, 0.9053], ["Zr", 0.7165, 0.4006, 0.774], ["O", 0.9519, 0.8121, 0.9596], ["Zr", 0.1246, 0.8361, 0.6278], ["O", 0.9604, 0.965, 0.5039], ["O", 0.9665, 0.2248, 0.5822], ["O", 0.51, 0.0092, 0.805], ["O", 0.5221, 0.3642, 0.5639], ["O", 0.1254, 0.4686, 0.724], ["O", 0.7978, 0.6018, 0.782], ["Ta", 0.9182, 0.3995, 0.91], ["O", 0.8834, 0.5099, 0.8629], ["O", 0.7361, 0.2696, 0.5172], ["O", 0.6136, 0.6216, 0.4778], ["O", 0.5867, 0.7282, 0.8322], ["Ta", 0.2545, 0.4906, 0.8866], ["O", 0.3976, 0.2201, 0.7816], ["O", 0.1244, 0.9576, 0.7709], ["O", 0.124, 0.1214, 0.9827], ["Zr", 0.2462, 0.3503, 0.7621], ["O", 0.1673, 0.6588, 0.6462], ["O", 0.5676, 0.2036, 0.8708], ["O", 0.287, 0.0599, 0.8724]]}, "structure_after_r2scan": {"lattice_angstrom": [[10.99, 0.0, 0.0], [0.0, 10.99, 0.0], [0.0, 0.0, 29.944]], "sites_fractional": [["Si", 0.017, 0.0227, 0.4576], ["Si", 0.2254, 0.22, 0.454], ["Si", 0.02, 0.5152, 0.4591], ["Si", 0.2283, 0.7153, 0.4549], ["Si", 0.5115, 0.019, 0.4581], ["Si", 0.7169, 0.2241, 0.4627], ["Si", 0.5027, 0.5315, 0.4612], ["Si", 0.7279, 0.7168, 0.464], ["Ge", 0.1198, 0.3704, 0.4129], ["Si", 0.3745, 0.1225, 0.4115], ["Ge", 0.1183, 0.8696, 0.4153], ["Si", 0.3749, 0.6262, 0.4094], ["Ge", 0.6125, 0.3752, 0.4195], ["Si", 0.8714, 0.1311, 0.4163], ["Ge", 0.6225, 0.8665, 0.4182], ["Si", 0.8713, 0.6203, 0.4163], ["Si", 0.9936, 0.2484, 0.3668], ["Ge", 0.2478, 0.9945, 0.3668], ["Si", 0.9935, 0.7458, 0.368], ["Ge", 0.2497, 0.496, 0.3658], ["Si", 0.4977, 0.2506, 0.3675], ["Ge", 0.7494, 0.9981, 0.3692], ["Si", 0.4999, 0.752, 0.3664], ["Ge", 0.747, 0.4952, 0.3689], ["Si", 0.1236, 0.1264, 0.3211], ["Si", 0.3764, 0.3736, 0.3211], ["Si", 0.1236, 0.6264, 0.3211], ["Si", 0.3764, 0.8736, 0.3211], ["Si", 0.6236, 0.1264, 0.3211], ["Si", 0.8764, 0.3736, 0.3211], ["Si", 0.6236, 0.6264, 0.3211], ["Si", 0.8764, 0.8736, 0.3211], ["Si", 0.9986, 0.0014, 0.2763], ["Si", 0.2514, 0.2486, 0.2763], ["Si", 0.9986, 0.5014, 0.2763], ["Si", 0.2514, 0.7486, 0.2763], ["Si", 0.4986, 0.0014, 0.2763], ["Si", 0.7514, 0.2486, 0.2763], ["Si", 0.4986, 0.5014, 0.2763], ["Si", 0.7514, 0.7486, 0.2763], ["Ge", 0.1236, 0.3736, 0.2304], ["Si", 0.3764, 0.1264, 0.2304], ["Ge", 0.1236, 0.8736, 0.2304], ["Si", 0.3764, 0.6264, 0.2304], ["Ge", 0.6236, 0.3736, 0.2304], ["Si", 0.8764, 0.1264, 0.2304], ["Ge", 0.6236, 0.8736, 0.2304], ["Si", 0.8764, 0.6264, 0.2304], ["Si", 0.9986, 0.2486, 0.1835], ["Ge", 0.2514, 0.0014, 0.1835], ["Si", 0.9986, 0.7486, 0.1835], ["Ge", 0.2514, 0.5014, 0.1835], ["Si", 0.4986, 0.2486, 0.1835], ["Ge", 0.7514, 0.0014, 0.1835], ["Si", 0.4986, 0.7486, 0.1835], ["Ge", 0.7514, 0.5014, 0.1835], ["Si", 0.1236, 0.1264, 0.1376], ["Si", 0.3764, 0.3736, 0.1376], ["Si", 0.1236, 0.6264, 0.1376], ["Si", 0.3764, 0.8736, 0.1376], ["Si", 0.6236, 0.1264, 0.1376], ["Si", 0.8764, 0.3736, 0.1376], ["Si", 0.6236, 0.6264, 0.1376], ["Si", 0.8764, 0.8736, 0.1376], ["Si", 0.9973, 0.9996, 0.0927], ["Si", 0.2538, 0.2491, 0.0906], ["Si", 0.9986, 0.4997, 0.0926], ["Si", 0.2521, 0.7503, 0.0938], ["Si", 0.4982, 0.0051, 0.0893], ["Si", 0.7538, 0.2497, 0.0922], ["Si", 0.5018, 0.4966, 0.0928], ["Si", 0.7504, 0.7559, 0.0929], ["Ge", 0.1219, 0.3718, 0.0454], ["Si", 0.3821, 0.1359, 0.0399], ["Ge", 0.1238, 0.8728, 0.0481], ["Si", 0.3781, 0.6253, 0.0498], ["Ge", 0.6326, 0.3765, 0.0452], ["Si", 0.8807, 0.1284, 0.0458], ["Ge", 0.6291, 0.8797, 0.0431], ["Si", 0.8826, 0.6381, 0.0498], ["Si", 0.0261, 0.2219, 0.0001], ["Ge", 0.2327, 0.0091, 0.9993], ["Si", 0.0172, 0.738, 0.0011], ["Ge", 0.2268, 0.5295, 0.0032], ["Si", 0.5275, 0.2493, 0.995], ["Ge", 0.7356, 0.0358, 0.9941], ["Si", 0.5232, 0.7229, 0.0063], ["Ge", 0.7518, 0.5288, 0.0022], ["Ta", 0.4722, 0.8327, 0.8071], ["Ta", 0.254, 0.8905, 0.8856], ["O", 0.0606, 0.6944, 0.7823], ["O", 0.8495, 0.8396, 0.7594], ["O", 0.4379, 0.8405, 0.8762], ["O", 0.3374, 0.2238, 0.5897], ["O", 0.3968, 0.4368, 0.745], ["O", 0.027, 0.981, 0.6866], ["O", 0.2782, 0.486, 0.9496], ["O", 0.7984, 0.43, 0.5847], ["Zr", 0.5581, 0.4017, 0.8914], ["Zr", 0.538, 0.7033, 0.9072], ["O", 0.6805, 0.0805, 0.7131], ["O", 0.7421, 0.3245, 0.9063], ["O", 0.9217, 0.067, 0.7682], ["O", 0.0117, 0.7532, 0.5824], ["O", 0.7003, 0.6464, 0.6355], ["O", 0.0901, 0.8911, 0.8663], ["O", 0.2753, 0.8648, 0.5889], ["Zr", 0.398, 0.8414, 0.5431], ["O", 0.6317, 0.3808, 0.6451], ["Ta", 0.1954, 0.0044, 0.7179], ["O", 0.7831, 0.0286, 0.9349], ["O", 0.9624, 0.2844, 0.9579], ["O", 0.7582, 0.9025, 0.5918], ["O", 0.5219, 0.873, 0.6568], ["Zr", 0.9699, 0.9025, 0.8083], ["O", 0.7149, 0.7794, 0.9053], ["O", 0.2258, 0.1807, 0.72], ["Zr", 0.7534, 0.1631, 0.8755], ["Zr", 0.7621, 0.6338, 0.8507], ["O", 0.7966, 0.763, 0.5088], ["O", 0.1255, 0.6161, 0.4712], ["O", 0.2328, 0.846, 0.6883], ["O", 0.7593, 0.8411, 0.681], ["O", 0.867, 0.0082, 0.8527], ["Ta", 0.0224, 0.1237, 0.6322], ["O", 0.9779, 0.4524, 0.5063], ["O", 0.0917, 0.4361, 0.8967], ["Zr", 0.7264, 0.7135, 0.7305], ["O", 0.5006, 0.3328, 0.9519], ["O", 0.888, 0.6091, 0.7013], ["O", 0.8491, 0.502, 0.9549], ["O", 0.6591, 0.532, 0.7175], ["O", 0.2469, 0.9243, 0.9472], ["O", 0.4507, 0.171, 0.6783], ["O", 0.6192, 0.115, 0.4714], ["Zr", 0.8486, 0.9826, 0.7123], ["O", 0.3276, 0.3916, 0.6582], ["O", 0.7561, 0.2299, 0.8092], ["O", 0.9297, 0.2443, 0.87], ["Zr", 0.4012, 0.1754, 0.8478], ["O", 0.6823, 0.1778, 0.6121], ["O", 0.376, 0.7131, 0.766], ["O", 0.6047, 0.292, 0.7284], ["O", 0.6151, 0.1371, 0.9802], ["O", 0.5706, 0.8073, 0.7466], ["Zr", 0.955, 0.2242, 0.8041], ["Ta", 0.6771, 0.3107, 0.5725], ["O", 0.2317, 0.4899, 0.8143], ["O", 0.294, 0.8485, 0.8194], ["Ta", 0.7048, 0.2278, 0.6748], ["O", 0.6583, 0.5559, 0.8996], ["O", 0.6201, 0.4401, 0.8247], ["O", 0.2028, 0.0602, 0.6462], ["Zr", 0.5017, 0.1109, 0.7421], ["O", 0.5428, 0.7699, 0.5732], ["O", 0.122, 0.2705, 0.6468], ["Zr", 0.9935, 0.3971, 0.569], ["O", 0.1777, 0.4371, 0.5789], ["O", 0.451, 0.978, 0.5056], ["O", 0.8667, 0.1306, 0.6642], ["O", 0.8204, 0.3429, 0.6922], ["O", 0.355, 0.3388, 0.8713], ["O", 0.116, 0.6385, 0.984], ["Zr", 0.7978, 0.4991, 0.6533], ["Zr", 0.9754, 0.5511, 0.7544], ["O", 0.3014, 0.7535, 0.5], ["Zr", 0.4104, 0.7895, 0.7014], ["Ta", 0.6471, 0.8051, 0.6219], ["Zr", 0.3384, 0.3781, 0.5471], ["O", 0.0184, 0.9825, 0.597], ["O", 0.9112, 0.3851, 0.7743], ["Zr", 0.9009, 0.8628, 0.5514], ["O", 0.6249, 0.6281, 0.9843], ["O", 0.979, 0.4795, 0.6306], ["Ta", 0.3013, 0.2129, 0.6487], ["O", 0.3726, 0.9784, 0.7311], ["O", 0.2765, 0.279, 0.5001], ["O", 0.1323, 0.2548, 0.8024], ["O", 0.1259, 0.1187, 0.4704], ["O", 0.4354, 0.5516, 0.8893], ["O", 0.4568, 0.7713, 0.9615], ["O", 0.2282, 0.6657, 0.8742], ["Zr", 0.2278, 0.6727, 0.8058], ["O", 0.415, 0.4962, 0.5031], ["O", 0.8901, 0.769, 0.8488], ["Zr", 0.1574, 0.4841, 0.652], ["Zr", 0.4934, 0.461, 0.6925], ["O", 0.4436, 0.6277, 0.6761], ["Zr", 0.8658, 0.8746, 0.9062], ["Zr", 0.7142, 0.3945, 0.7745], ["O", 0.9525, 0.8085, 0.9597], ["Zr", 0.1335, 0.832, 0.6246], ["O", 0.961, 0.9703, 0.5034], ["O", 0.9675, 0.222, 0.5832], ["O", 0.513, 0.0022, 0.8032], ["O", 0.5238, 0.361, 0.562], ["O", 0.1259, 0.4639, 0.7233], ["O", 0.7962, 0.5962, 0.7823], ["Ta", 0.9177, 0.3973, 0.9103], ["O", 0.8811, 0.5017, 0.8607], ["O", 0.7407, 0.2672, 0.5156], ["O", 0.6152, 0.6224, 0.4773], ["O", 0.5898, 0.7227, 0.8312], ["Ta", 0.255, 0.4888, 0.8876], ["O", 0.3976, 0.2164, 0.7829], ["O", 0.1258, 0.9545, 0.7701], ["O", 0.1224, 0.1208, 0.9822], ["Zr", 0.2449, 0.3473, 0.7626], ["O", 0.1718, 0.6543, 0.6438], ["O", 0.5672, 0.1986, 0.8708], ["O", 0.2915, 0.0511, 0.872]]}, "definitions": "The barrier for holes is the channel's valence edge less the insulator's, and that for electrons is the insulator's conduction edge less the channel's. By our own rule, the glass's valence edge passes over one filled level for every 20 anions, which in oxides usually puts it 0.2 to 0.7 eV under the highest, and with nitrogen can put it further. Its conduction edge passes over up to as many empty levels that are spread over fewer than ten atoms.", "notes_on_the_results": {"why_null": "On silicon, melts by this potential put the conduction edges of Al₂O₃, AlN and ZrO₂ 0.9 to 1.7 eV below those from internal photoemission. Si₃Ge wasn't compared, but its faces are mostly silicon, so its barriers are left null too where the cations are mostly Al or mostly Zr."}, "run_times": ["r²SCAN and HSE06 on the channel's crystal in our DFT code (8 atoms): 120 s on 16 vCPUs (Intel Xeon).", "melt, quench and vibrations of the glass with PET-MAD, 6 runs (104 atoms): 2,234 to 3,612 s each on 4 vCPUs (AMD EPYC).", "r²SCAN relaxation of the glass in our DFT code, 6 runs (104 atoms): 154 to 640 s each on 16 vCPUs (AMD EPYC, Intel Xeon).", "levels of the glass in our DFT code, once with HSE06 and twice with dielectric-dependent PBE0, 6 runs (104 atoms): 223 to 588 s each on 16 vCPUs (AMD EPYC, Intel Xeon).", "melt and quench of the insulator on the channel with PET-MAD, 10 runs (211 atoms): 660 to 1,141 s each on 16 vCPUs (AMD EPYC, Intel Xeon).", "r²SCAN relaxation of the stack in our DFT code, 10 runs (211 atoms): 143 to 467 s each on 16 vCPUs (Intel Xeon)."]}